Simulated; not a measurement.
{"formula": "Si3N4", "space_group": "Fd-3m", "property": "refractive index and optical absorption", "method": {"name": "r²SCAN by independent particles, moved to HSE06's gap, without excitons, local fields, phonons or spin–orbit coupling", "program": "dft", "known_error": "In our tests on 54 crystals with direct gaps over 1.2 eV, it missed the refractive index measured below the gap by 3% on average, while Abbe numbers were about a quarter too high, and absorption near the edge was often only half the measured."}, "notes": ["The remaining notes are on the crystal's structure and ground state.", "The gap in r²SCAN is typically 20 to 30% too narrow, by our tests."], "structure": {"origin_choice": 2, "cell": {"a": 7.73}, "sites": [["Si", "8a", 0.125, 0.125, 0.125], ["Si", "16d", 0.5, 0.5, 0.5], ["N", "32e", 0.2574, 0.2574, 0.2574]], "relaxed_in": "r²SCAN", "starting_structure": "a calculated one from the Open Quantum Materials Database"}, "values": {"refractive_index_at_long_wavelengths": 2.16, "electronic_permittivity": 4.65, "refractive_index_at_589_nm": 2.19, "abbe_number": 58, "onset_of_direct_absorption_at_1_per_μm_eV": 5.89, "onset_above_band_gap_eV": 1.14, "onset_of_direct_absorption_at_10_per_μm_eV": 7.27, "direct_absorption_at_589_nm_per_μm": 0, "efficiency_of_an_ideal_solar_cell_0.5_μm_thick_by_direct_absorption_percent": 0.0}, "measured": ["Measured on Si3N4 (P63/m): electronic permittivity 4.", "Measured on Si3N4 (amorphous): electronic permittivity 3.8.", "Measured on Si3N4 (phase not stated): refractive index 2.03 (at 589 nm).", "Measured on Si3N4 (amorphous): refractive index 2.05 (298 K)."], "ground_state": {"method": "r²SCAN", "program": "dft", "energy_above_hull_meV_per_atom": 161, "magnetic_order": "none"}, "notes_on_the_results": {"notes": ["Every transition is moved up by 0.74 eV, which makes the least direct gap 4.79 eV, as in HSE06. The band gap in HSE06 is 4.76 eV, and without phonons nothing is absorbed between the two.", "The transition across r²SCAN's least direct gap, at Γ, is weak: its Kane energy 2|p|²/m is 0.01 eV, as a mean over polarisations. Several states lie at each end, and the Kane energy is summed over those at one end. The first transition at that point whose mean Kane energy is 1 eV or more lies 1.71 eV higher.", "Direct absorption that is under 1 per μm, but can still matter in a thick piece, begins at the least direct gap of 4.79 eV.", "Up to 12 eV, the mean ε₂, smoothed, has a peak of 11 at 11.7 eV.", "The onsets share the error of HSE06's gap. In our tests on crystals other than halides to which it gave 4 to 6 eV, HSE06 missed 14 measured band gaps by 0.4 eV on average, nearly always too narrow, and 28 edges of absorption by as much, either way.", "The remaining notes are on the crystal's structure and ground state.", "The crystal lies 161 meV per atom above another structure of this formula, a measured one (COD 2102550) in space group P6_3/m."]}, "run_times": {"this_property": ["HSE06 single point with band energies (14 atoms, 4×4×4 k-mesh, bands at 1 k-point): 9 s on 16 vCPUs (Intel Xeon).", "r²SCAN single point with independent-particle optics, 2 runs (14 atoms, 5×5×5 k-mesh): 2 s (1 k-point for the optics, 21 empty bands) and 13 s (32 empty bands) on 4 vCPUs (AMD EPYC).", "Together these used 3.4 vCPU-minutes."]}}